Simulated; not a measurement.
{"material": "WN on GaN(0001)", "family": "contacts to nitride semiconductors", "design": {"semiconductor": "GaN", "face": "(0001)", "contact": "WN"}, "name": "WN on GaN(0001)", "semiconductor": "GaN", "semiconductor_face": "(0001)", "contact": "WN", "contact_structure": "WC type", "contact_space_group": "P-6m2", "spin": "none, so any magnetic order is left out", "terminating_element": null, "segregated_element": null, "method": "Periodic cells of alternating semiconductor and contact, each with two interfaces and its own orientation of the contact, which takes the strain. The learned potential PET-MAD chose each cell's endings and arrangement. Our DFT code then relaxed all but the semiconductor's middle in r²SCAN (PAW, 480 eV). A barrier joins r²SCAN's Fermi level to the bulk's HSE06 band edges through the electrostatic potential in that middle, with spin–orbit coupling in the valence edge. It is the named face's, and the interface energy is the mean of that face's and the opposite one's. The interface energy is against the bulk semiconductor and the strained contact, whose strain energy is the learned potential's, at the chemical potentials given, which are in the middle of any range that is left free, and against the pure element for any added atoms. That with no reservoir has each cell at the potentials that favour it least, of those that the two crystals allow. A relaxation has settled once its forces are under 0.12 eV/Å and the next step promises under 0.03 eV, or once they are under 0.35 eV/Å and two steps have gained under 0.03 eV.", "check_against_measurements": {"summary": "This method failed its comparison with measurements on such contacts. Against published electron barriers of 13 contacts on GaN and AlN, it was 1.16 eV off (root mean square), though studies of n-type and p-type layers differ by more than that among themselves. Within one study, the difference between two contacts was 1.00 eV off, which is worse than the 0.42 eV of predicting none. AlGaN₂, BN, most compounds and interface energies are unchecked. That comparison came before the search was made to favour stoichiometric faces, and a rerun of most of its cases was still worse than predicting none. The calculated gaps of GaN and AlN are 3.15 and 5.61 eV, against a measured 3.43 (Liu et al., MRS Proceedings) and 6.02 (Physical Review B 82, 075208, 2010). So these values are this method's, and aren't known to be a real contact's.", "properties": {}}, "notes": ["on this polar face the barrier is rough, as the potential's slope in the semiconductor's middle is followed in a straight line to the face", "every interface is clean and at 0 K; the search lets the outer 3 to 4 Å of each crystal mix, which for a reactive metal can take up most or all of the contact, as that may be only 11 Å thick", "the search is short and can miss the lowest arrangement, and the barriers have no image lowering or band bending", "the k-mesh is shifted to leave out the zone's centre, so states at a band's very edge aren't sampled; a negative barrier means that the Fermi level lies in the band, and its size is rough", "VASP supplied the band edges' small steps from the k-mesh to the true extrema, and the spin–orbit shift", "the search could add or remove outer atoms, so the element that meets the contact needn't be the one that usually ends this face"], "caution": "Some of these results are doubtful; see the notes after them.", "electron_barrier_eV": 0.18, "hole_barrier_eV": 2.98, "hse06_band_gap_eV": 3.15, "interface_energy_J_per_m2": -0.55, "interface_energy_with_no_reservoir_J_per_m2": -0.35, "values_are": "means over the cells", "cells_without_a_result": 0, "barrier_standard_error_eV": 0.19, "barrier_standard_error_is": "from the 0.27 eV by which such a contact's cells usually scatter", "chemical_potentials_against_the_elements_eV": {"Ga": -1.15, "N": -0.16, "W": -0.16}, "cells": [{"contact_face": "(0001)", "contact_strains_percent": [-1.4, -1.4], "area_angstrom2": 61.6, "formula": "Ga59N108W41", "electron_barrier_eV": 0.02, "hole_barrier_eV": 3.13, "interface_energy_J_per_m2": -0.42, "rough_electron_barrier_at_the_opposite_face_eV": 2.26, "k_mesh": [4, 4, 1], "largest_force_eV_per_angstrom": 0.267, "relaxation_settled": true, "thickest_mixed_layer_angstrom": 0.0, "contact_atoms": 86, "contact_atoms_over_3.6_angstrom_from_the_semiconductors": 56, "structure_from_the_learned_potential": {"lattice_angstrom": [[-1.594, 8.284, 0.0], [-6.377, -5.523, 0.0], [0.782, 2.586, 37.516]], "species": ["N", "N", "N", "N", "N", "N", "N", "N", "N", "W", "W", "W", "W", "W", "W", "W", "W", "W", "N", "N", "N", "N", "N", "N", "N", "N", "N", "Ga", "Ga", "Ga", "N", "N", "N", "N", "N", "N", "Ga", "Ga", "Ga", "N", "Ga", "Ga", "Ga", "Ga", "N", "N", "N", "N", "N", "N", "N", "Ga", "Ga", "Ga", "Ga", "Ga", "Ga", "Ga", "N", "N", "N", "N", "N", "N", "N", "Ga", "Ga", "Ga", "Ga", "Ga", "Ga", "Ga", "N", "N", "N", "N", "N", "N", "N", "Ga", "Ga", "Ga", "Ga", "Ga", "Ga", "Ga", "N", "N", "N", "N", "N", "N", "N", "Ga", "Ga", "Ga", "Ga", "Ga", "Ga", "Ga", "N", "N", "N", "N", "N", "N", "N", "Ga", "Ga", "Ga", "Ga", "Ga", "Ga", "Ga", "N", "N", "N", "N", "N", "N", "N", "Ga", "Ga", "Ga", "Ga", "Ga", "Ga", "Ga", "N", "N", "N", "N", "N", "N", "N", "Ga", "Ga", "Ga", "Ga", "Ga", "Ga", "Ga", "N", "N", "N", "N", "N", "N", "N", "W", "W", "W", "W", "W", "N", "N", "N", "N", "N", "N", "N", "N", "N", "W", "W", "W", "W", "W", "W", "W", "W", "W", "N", "N", "N", "N", "N", "N", "N", "N", "N", "W", "W", "W", "W", "W", "W", "W", "W", "W", "N", "N", "N", "N", "N", "N", "N", "N", "N", "W", "W", "W", "W", "W", "W", "W", "W", "W"], "cartesian_positions_angstrom": [[-0.548, -0.322, -16.397], [-3.187, 0.628, -16.394], [-1.045, 2.437, -16.394], [-3.736, 3.367, -16.34], [-2.645, -2.167, -16.343], [-4.777, -3.979, -16.346], [-1.586, 5.227, -16.342], [-5.834, 1.513, -16.344], [-5.332, -1.235, -16.346], [-2.109, 3.663, -14.96], [-3.714, -0.909, -14.965], [-6.924, 2.749, -14.966], [-4.781, 4.596, -14.846], [-1.592, 0.913, -14.873], [-4.245, 1.844, -14.837], [-2.666, 6.435, -14.838], [-5.837, -2.776, -14.841], [-6.375, -0.006, -14.801], [-0.507, -0.308, -13.725], [-3.194, 0.588, -13.723], [-1.072, 2.464, -13.723], [-1.619, 5.152, -13.627], [-5.88, 1.582, -13.629], [-5.247, -1.228, -13.63], [-2.72, -2.116, -13.62], [-3.654, 3.408, -13.618], [-4.781, -4.068, -13.621], [-2.468, 4.113, -12.152], [-3.922, -1.438, -12.153], [-6.356, 2.841, -12.154], [-7.801, 2.803, -10.77], [-3.233, -0.168, -10.77], [-1.714, 2.884, -10.768], [-3.122, 5.379, -10.739], [-4.691, -2.636, -10.737], [-4.936, 2.776, -10.738], [-1.494, -0.958, -10.307], [-6.392, -3.578, -10.307], [-3.269, 1.772, -10.306], [-6.374, -0.0, -10.448], [-4.78, 4.602, -10.066], [-1.526, 4.638, -9.841], [-6.377, 1.766, -9.839], [-4.843, -0.882, -9.839], [-1.559, -0.923, -8.23], [-3.205, 1.814, -8.23], [-6.388, -3.652, -8.23], [-4.78, 4.602, -8.102], [-1.606, 4.598, -7.943], [-6.372, 1.856, -7.942], [-4.77, -0.93, -7.942], [-1.614, 2.719, -7.51], [-0.024, 0.042, -7.509], [-3.138, 0.002, -7.509], [-3.209, 5.561, -7.464], [-4.737, 2.762, -7.464], [-4.801, -2.799, -7.464], [-6.375, 0.0, -7.365], [-4.79, -2.78, -5.502], [-6.376, 0.0, -5.435], [-3.17, 0.003, -5.529], [-4.761, 2.763, -5.502], [-0.01, 0.013, -5.528], [-1.599, 2.744, -5.529], [-3.199, 5.539, -5.502], [-6.386, -3.682, -4.872], [-1.606, 4.592, -4.88], [-4.766, -0.927, -4.88], [-6.377, 1.858, -4.88], [-1.588, -0.911, -4.872], [-3.181, 1.832, -4.872], [-4.781, 4.602, -4.872], [-6.377, -3.682, -2.917], [-1.594, 4.602, -2.917], [-4.783, -0.92, -2.917], [-6.377, 1.841, -2.917], [-1.594, -0.92, -2.917], [-3.188, 1.841, -2.917], [-4.783, 4.602, -2.917], [-4.783, -2.761, -2.277], [-6.377, 0.0, -2.277], [-3.188, 0.0, -2.277], [-4.783, 2.761, -2.277], [0.0, 0.0, -2.277], [-1.594, 2.761, -2.277], [-3.188, 5.522, -2.277], [-4.783, -2.761, -0.32], [-6.377, 0.0, -0.32], [-3.188, 0.0, -0.32], [-4.783, 2.761, -0.32], [0.0, 0.0, -0.32], [-1.594, 2.761, -0.32], [-3.188, 5.522, -0.32], [-6.377, -3.682, 0.32], [-1.594, 4.602, 0.32], [-4.783, -0.92, 0.32], [-6.377, 1.841, 0.32], [-1.594, -0.92, 0.32], [-3.188, 1.841, 0.32], [-4.783, 4.602, 0.32], [-6.377, -3.682, 2.277], [-1.594, 4.602, 2.277], [-4.783, -0.92, 2.277], [-6.377, 1.841, 2.277], [-1.594, -0.92, 2.277], [-3.188, 1.841, 2.277], [-4.783, 4.602, 2.277], [-4.783, -2.761, 2.917], [-6.377, 0.0, 2.917], [-3.188, 0.0, 2.917], [-4.783, 2.761, 2.917], [0.0, 0.0, 2.917], [-1.594, 2.761, 2.917], [-3.188, 5.522, 2.917], [-4.787, -2.766, 4.889], [-6.377, 0.007, 4.901], [-3.191, -0.001, 4.885], [-4.784, 2.767, 4.882], [-0.007, -0.012, 4.881], [-1.596, 2.761, 4.878], [-3.183, 5.526, 4.881], [-6.387, -3.698, 5.484], [-1.597, 4.598, 5.5], [-4.781, -0.923, 5.494], [-6.377, 1.858, 5.508], [-1.601, -0.923, 5.507], [-3.191, 1.843, 5.488], [-4.771, 4.61, 5.492], [-3.196, 1.848, 7.451], [-6.4, -3.722, 7.448], [-4.761, 4.63, 7.463], [-1.621, -0.927, 7.485], [-1.594, 4.588, 7.48], [-4.774, -0.938, 7.491], [-6.369, 1.878, 7.497], [-4.805, -2.79, 8.004], [-4.764, 2.796, 8.073], [-1.594, 2.751, 8.064], [-6.36, 0.002, 8.036], [-3.206, 0.023, 8.083], [-1.628, 8.241, 8.123], [-3.16, 5.528, 8.12], [-6.573, 0.234, 9.878], [-4.932, -3.247, 9.944], [-4.352, 3.096, 10.021], [-3.266, 0.33, 10.054], [-1.476, 2.468, 10.06], [-3.116, 5.631, 10.116], [-0.303, -0.21, 10.158], [-6.449, -3.933, 10.82], [-4.869, 4.902, 10.908], [-3.287, 1.969, 10.99], [-1.325, 6.28, 11.087], [-2.314, -1.031, 11.115], [-3.891, -1.419, 12.543], [-4.473, 1.386, 12.591], [-1.86, 0.439, 12.636], [-6.725, -0.407, 12.633], [-7.163, 2.197, 12.644], [-2.452, 3.162, 12.639], [-6.134, -3.229, 12.629], [-5.039, 4.11, 12.672], [-2.887, 5.991, 12.719], [-5.041, -0.179, 13.802], [-0.835, 3.52, 13.858], [-5.581, 2.566, 13.884], [-4.514, -2.91, 13.872], [-0.252, 0.721, 13.898], [-3.445, 4.413, 13.932], [-2.921, 1.658, 13.95], [-2.394, -1.093, 13.978], [-1.319, 6.279, 14.02], [-7.165, 2.299, 15.372], [-2.936, 5.959, 15.412], [-6.63, -0.496, 15.358], [-5.055, 4.124, 15.338], [-2.387, 3.202, 15.348], [-6.12, -3.234, 15.312], [-4.532, 1.339, 15.319], [-1.844, 0.439, 15.359], [-4.006, -1.392, 15.315], [-1.326, 6.268, 16.84], [-3.469, 4.424, 16.838], [-0.795, 3.505, 16.803], [-5.576, 2.589, 16.82], [-2.935, 1.663, 16.81], [-0.267, 0.759, 16.827], [-5.051, -0.175, 16.793], [-2.406, -1.088, 16.847], [-4.528, -2.933, 16.784], [-7.18, 2.276, 18.277], [-2.93, 5.963, 18.282], [-6.651, -0.479, 18.267], [-5.066, 4.122, 18.268], [-2.405, 3.192, 18.266], [-6.113, -3.244, 18.26], [-4.523, 1.36, 18.268], [-1.872, 0.44, 18.277], [-3.996, -1.41, 18.263], [-1.341, 6.269, 19.723], [-3.477, 4.428, 19.733], [-0.811, 3.503, 19.704], [-5.592, 2.583, 19.744], [-2.941, 1.66, 19.711], [-0.279, 0.733, 19.729], [-5.052, -0.174, 19.718], [-2.407, -1.098, 19.745], [-4.526, -2.941, 19.699]]}, "structure_relaxed_in_r2scan": {"lattice_angstrom": [[-1.594, 8.284, 0.0], [-6.377, -5.523, 0.0], [0.9, 2.635, 37.515]], "species": ["N", "N", "N", "N", "N", "N", "N", "N", "N", "W", "W", "W", "W", "W", "W", "W", "W", "W", "N", "N", "N", "N", "N", "N", "N", "N", "N", "Ga", "Ga", "Ga", "N", "N", "N", "N", "N", "N", "Ga", "Ga", "Ga", "N", "Ga", "Ga", "Ga", "Ga", "N", "N", "N", "N", "N", "N", "N", "Ga", "Ga", "Ga", "Ga", "Ga", "Ga", "Ga", "N", "N", "N", "N", "N", "N", "N", "Ga", "Ga", "Ga", "Ga", "Ga", "Ga", "Ga", "N", "N", "N", "N", "N", "N", "N", "Ga", "Ga", "Ga", "Ga", "Ga", "Ga", "Ga", "N", "N", "N", "N", "N", "N", "N", "Ga", "Ga", "Ga", "Ga", "Ga", "Ga", "Ga", "N", "N", "N", "N", "N", "N", "N", "Ga", "Ga", "Ga", "Ga", "Ga", "Ga", "Ga", "N", "N", "N", "N", "N", "N", "N", "Ga", "Ga", "Ga", "Ga", "Ga", "Ga", "Ga", "N", "N", "N", "N", "N", "N", "N", "Ga", "Ga", "Ga", "Ga", "Ga", "Ga", "Ga", "N", "N", "N", "N", "N", "N", "N", "W", "W", "W", "W", "W", "N", "N", "N", "N", "N", "N", "N", "N", "N", "W", "W", "W", "W", "W", "W", "W", "W", "W", "N", "N", "N", "N", "N", "N", "N", "N", "N", "W", "W", "W", "W", "W", "W", "W", "W", "W", "N", "N", "N", "N", "N", "N", "N", "N", "N", "W", "W", "W", "W", "W", "W", "W", "W", "W"], "cartesian_positions_angstrom": [[-0.552, -0.321, -16.34], [-3.181, 0.634, -16.339], [-1.042, 2.432, -16.343], [-3.725, 3.365, -16.297], [-2.65, -2.155, -16.292], [-4.782, -3.982, -16.285], [-1.581, 5.225, -16.286], [-5.838, 1.51, -16.275], [-5.332, -1.229, -16.286], [-2.103, 3.665, -14.933], [-3.715, -0.894, -14.934], [-6.928, 2.751, -14.938], [-4.78, 4.602, -14.845], [-1.593, 0.918, -14.872], [-4.241, 1.843, -14.825], [-2.663, 6.449, -14.83], [-5.842, -2.771, -14.835], [-6.373, -0.003, -14.773], [-0.53, -0.303, -13.703], [-3.179, 0.614, -13.699], [-1.061, 2.45, -13.705], [-1.622, 5.17, -13.603], [-5.87, 1.582, -13.602], [-5.258, -1.231, -13.602], [-2.707, -2.122, -13.606], [-3.669, 3.408, -13.604], [-4.778, -4.046, -13.607], [-2.49, 4.128, -12.141], [-3.921, -1.462, -12.141], [-6.341, 2.857, -12.142], [-7.801, 2.805, -10.774], [-3.235, -0.17, -10.774], [-1.718, 2.887, -10.774], [-3.125, 5.387, -10.732], [-4.697, -2.64, -10.732], [-4.931, 2.774, -10.733], [-1.493, -0.954, -10.309], [-6.398, -3.577, -10.309], [-3.268, 1.77, -10.31], [-6.377, -0.0, -10.462], [-4.782, 4.602, -10.053], [-1.523, 4.639, -9.842], [-6.38, 1.762, -9.843], [-4.85, -0.878, -9.842], [-1.562, -0.924, -8.231], [-3.208, 1.815, -8.231], [-6.39, -3.652, -8.231], [-4.782, 4.602, -8.092], [-1.607, 4.598, -7.943], [-6.374, 1.854, -7.943], [-4.773, -0.929, -7.943], [-1.617, 2.718, -7.513], [-0.026, 0.041, -7.513], [-3.14, 0.002, -7.513], [-3.21, 5.56, -7.466], [-4.739, 2.76, -7.466], [-4.804, -2.799, -7.466], [-6.377, 0.0, -7.365], [-4.792, -2.78, -5.501], [-6.377, -0.0, -5.433], [-3.171, 0.002, -5.528], [-4.762, 2.762, -5.501], [-0.011, 0.014, -5.528], [-1.601, 2.745, -5.528], [-3.2, 5.54, -5.501], [-6.388, -3.683, -4.877], [-1.608, 4.592, -4.888], [-4.767, -0.927, -4.888], [-6.379, 1.858, -4.887], [-1.589, -0.91, -4.877], [-3.182, 1.831, -4.877], [-4.783, 4.602, -4.879], [-6.377, -3.682, -2.917], [-1.594, 4.602, -2.917], [-4.783, -0.92, -2.917], [-6.377, 1.841, -2.917], [-1.594, -0.92, -2.917], [-3.188, 1.841, -2.917], [-4.783, 4.602, -2.917], [-4.783, -2.761, -2.277], [-6.377, 0.0, -2.277], [-3.188, 0.0, -2.277], [-4.783, 2.761, -2.277], [0.0, 0.0, -2.277], [-1.594, 2.761, -2.277], [-3.188, 5.522, -2.277], [-4.783, -2.761, -0.32], [-6.377, 0.0, -0.32], [-3.188, 0.0, -0.32], [-4.783, 2.761, -0.32], [0.0, 0.0, -0.32], [-1.594, 2.761, -0.32], [-3.188, 5.522, -0.32], [-6.377, -3.682, 0.32], [-1.594, 4.602, 0.32], [-4.783, -0.92, 0.32], [-6.377, 1.841, 0.32], [-1.594, -0.92, 0.32], [-3.188, 1.841, 0.32], [-4.783, 4.602, 0.32], [-6.377, -3.682, 2.277], [-1.594, 4.602, 2.277], [-4.783, -0.92, 2.277], [-6.377, 1.841, 2.277], [-1.594, -0.92, 2.277], [-3.188, 1.841, 2.277], [-4.783, 4.602, 2.277], [-4.783, -2.761, 2.917], [-6.377, 0.0, 2.917], [-3.188, 0.0, 2.917], [-4.783, 2.761, 2.917], [0.0, 0.0, 2.917], [-1.594, 2.761, 2.917], [-3.188, 5.522, 2.917], [-4.783, -2.762, 4.891], [-6.372, 0.005, 4.901], [-3.187, -0.001, 4.883], [-4.778, 2.768, 4.878], [-0.003, -0.011, 4.877], [-1.59, 2.76, 4.875], [-3.179, 5.531, 4.878], [-6.382, -3.7, 5.497], [-1.595, 4.597, 5.503], [-4.774, -0.919, 5.514], [-6.374, 1.859, 5.514], [-1.597, -0.916, 5.521], [-3.185, 1.842, 5.497], [-4.767, 4.61, 5.499], [-3.183, 1.847, 7.45], [-6.384, -3.725, 7.456], [-4.756, 4.626, 7.46], [-1.616, -0.912, 7.489], [-1.588, 4.584, 7.466], [-4.769, -0.932, 7.506], [-6.363, 1.878, 7.484], [-4.791, -2.793, 8.021], [-4.758, 2.79, 8.083], [-1.583, 2.75, 8.076], [-6.366, 0.004, 8.073], [-3.2, 0.034, 8.136], [-1.611, 8.234, 8.162], [-3.152, 5.533, 8.117], [-6.564, 0.253, 9.894], [-4.881, -3.214, 9.945], [-4.341, 3.094, 9.977], [-3.224, 0.391, 10.093], [-1.447, 2.513, 10.033], [-3.129, 5.687, 10.073], [-0.27, -0.17, 10.165], [-6.406, -3.863, 10.801], [-4.782, 4.94, 10.879], [-3.248, 2.047, 10.984], [-1.267, 6.363, 11.133], [-2.246, -1.001, 11.128], [-3.798, -1.361, 12.56], [-4.389, 1.448, 12.596], [-1.768, 0.488, 12.637], [-6.637, -0.364, 12.643], [-7.072, 2.255, 12.654], [-2.371, 3.196, 12.629], [-6.045, -3.215, 12.604], [-4.942, 4.185, 12.668], [-2.794, 6.008, 12.686], [-4.961, -0.138, 13.787], [-0.745, 3.557, 13.854], [-5.492, 2.613, 13.896], [-4.438, -2.862, 13.879], [-0.169, 0.767, 13.908], [-3.357, 4.46, 13.942], [-2.828, 1.694, 13.953], [-2.304, -1.055, 13.986], [-1.245, 6.316, 14.024], [-7.075, 2.338, 15.359], [-2.848, 5.995, 15.403], [-6.535, -0.467, 15.339], [-4.983, 4.167, 15.317], [-2.29, 3.23, 15.321], [-6.033, -3.186, 15.279], [-4.446, 1.376, 15.281], [-1.758, 0.471, 15.38], [-3.938, -1.343, 15.265], [-1.22, 6.288, 16.87], [-3.378, 4.453, 16.863], [-0.692, 3.54, 16.82], [-5.492, 2.625, 16.87], [-2.844, 1.695, 16.838], [-0.165, 0.794, 16.851], [-4.935, -0.143, 16.781], [-2.314, -1.072, 16.92], [-4.424, -2.878, 16.778], [-7.085, 2.309, 18.331], [-2.824, 5.977, 18.332], [-6.543, -0.45, 18.322], [-4.958, 4.147, 18.35], [-2.295, 3.222, 18.316], [-6.005, -3.224, 18.316], [-4.43, 1.392, 18.331], [-1.772, 0.47, 18.349], [-3.884, -1.381, 18.345], [-1.224, 6.302, 19.758], [-3.364, 4.465, 19.766], [-0.7, 3.544, 19.72], [-5.477, 2.63, 19.794], [-2.83, 1.7, 19.752], [-0.167, 0.775, 19.756], [-4.941, -0.136, 19.741], [-2.293, -1.058, 19.789], [-4.408, -2.911, 19.733]]}}, {"contact_face": "(0001)", "contact_strains_percent": [-3.1, -3.1], "area_angstrom2": 26.4, "formula": "Ga26N46W15", "electron_barrier_eV": 0.33, "hole_barrier_eV": 2.82, "interface_energy_J_per_m2": -0.68, "rough_electron_barrier_at_the_opposite_face_eV": 3.13, "k_mesh": [6, 6, 1], "largest_force_eV_per_angstrom": 0.086, "relaxation_settled": true, "thickest_mixed_layer_angstrom": 0.0, "contact_atoms": 31, "contact_atoms_over_3.6_angstrom_from_the_semiconductors": 20, "structure_from_the_learned_potential": {"lattice_angstrom": [[0.0, 5.523, 0.0], [-4.783, -2.761, 0.0], [-0.043, -1.864, 36.738]], "species": ["W", "W", "W", "W", "N", "N", "N", "N", "W", "N", "N", "N", "Ga", "Ga", "N", "N", "N", "Ga", "Ga", "Ga", "N", "N", "N", "Ga", "Ga", "Ga", "N", "N", "N", "Ga", "Ga", "Ga", "N", "N", "N", "Ga", "Ga", "Ga", "N", "N", "N", "Ga", "Ga", "Ga", "N", "N", "N", "Ga", "Ga", "Ga", "N", "N", "N", "Ga", "Ga", "Ga", "N", "N", "N", "Ga", "Ga", "Ga", "N", "N", "N", "W", "W", "N", "N", "N", "N", "W", "W", "W", "W", "N", "N", "N", "N", "W", "W", "W", "W", "N", "N", "N", "N"], "cartesian_positions_angstrom": [[-4.753, -0.909, -14.433], [-2.352, 0.47, -14.303], [-4.762, 1.843, -14.305], [-2.367, 3.243, -14.302], [-1.567, -0.909, -13.096], [-3.975, 0.397, -13.106], [-4.016, -2.236, -13.105], [-1.489, 1.874, -13.101], [-4.78, -0.919, -11.295], [-0.008, 3.558, -10.567], [-1.476, 0.974, -10.563], [-3.287, -1.765, -10.564], [-1.59, -0.92, -10.07], [-3.185, 1.843, -10.061], [-1.593, -0.921, -8.12], [-3.187, 1.841, -8.121], [0.001, 1.841, -7.878], [-3.2, -0.01, -7.48], [-1.578, 2.754, -7.48], [0.0, 0.017, -7.48], [-3.168, 0.012, -5.495], [0.002, -0.024, -5.495], [-1.614, 2.773, -5.495], [0.001, 1.841, -4.919], [-1.593, -0.92, -4.874], [-3.187, 1.841, -4.874], [0.0, 1.841, -2.917], [-1.594, -0.92, -2.917], [-3.188, 1.841, -2.917], [-3.188, 0.0, -2.277], [0.0, 0.0, -2.277], [-1.594, 2.761, -2.277], [-3.188, 0.0, -0.32], [0.0, 0.0, -0.32], [-1.594, 2.761, -0.32], [0.0, 1.841, 0.32], [-1.594, -0.92, 0.32], [-3.188, 1.841, 0.32], [0.0, 1.841, 2.277], [-1.594, -0.92, 2.277], [-3.188, 1.841, 2.277], [-3.188, 0.0, 2.917], [0.0, 0.0, 2.917], [-1.594, 2.761, 2.917], [-3.19, -0.001, 4.879], [-0.001, -0.001, 4.885], [-1.596, 2.76, 4.883], [0.001, 1.843, 5.5], [-1.598, -0.92, 5.5], [-3.188, 1.838, 5.5], [-4.78, -0.916, 7.472], [-1.604, -0.919, 7.473], [-3.189, 1.833, 7.472], [-0.002, -0.0, 8.061], [-1.597, 2.761, 8.076], [-3.191, -0.0, 8.1], [-0.003, -0.002, 10.019], [-1.598, 2.759, 10.043], [-3.193, -0.001, 10.122], [-3.21, 1.856, 10.656], [-1.575, 4.608, 10.652], [-0.01, 1.816, 10.657], [-1.247, 4.458, 12.598], [-3.233, 2.218, 12.606], [-0.308, 1.608, 12.605], [-1.59, 2.761, 13.301], [-4.787, 2.747, 13.773], [-1.6, 2.751, 15.234], [-4.019, 1.408, 15.249], [-4.009, -1.428, 15.252], [-1.557, -0.003, 15.251], [-2.41, 1.363, 16.51], [-4.778, -0.012, 16.512], [-2.403, 4.147, 16.511], [-4.79, 2.753, 16.604], [-1.605, 2.753, 17.918], [-3.992, 1.363, 18.0], [-1.616, -0.007, 17.996], [-3.99, -1.38, 17.999], [-2.387, 1.402, 19.471], [-4.839, -0.01, 19.47], [-2.382, 4.101, 19.471], [-4.798, 2.754, 19.469], [-1.611, 2.749, 20.95], [-3.997, 1.357, 20.892], [-1.622, -0.009, 20.896], [-3.992, -1.38, 20.892]]}, "structure_relaxed_in_r2scan": {"lattice_angstrom": [[0.0, 5.523, 0.0], [-4.783, -2.761, 0.0], [-0.04, -1.874, 36.746]], "species": ["W", "W", "W", "W", "N", "N", "N", "N", "W", "N", "N", "N", "Ga", "Ga", "N", "N", "N", "Ga", "Ga", "Ga", "N", "N", "N", "Ga", "Ga", "Ga", "N", "N", "N", "Ga", "Ga", "Ga", "N", "N", "N", "Ga", "Ga", "Ga", "N", "N", "N", "Ga", "Ga", "Ga", "N", "N", "N", "Ga", "Ga", "Ga", "N", "N", "N", "Ga", "Ga", "Ga", "N", "N", "N", "Ga", "Ga", "Ga", "N", "N", "N", "W", "W", "N", "N", "N", "N", "W", "W", "W", "W", "N", "N", "N", "N", "W", "W", "W", "W", "N", "N", "N", "N"], "cartesian_positions_angstrom": [[-4.754, -0.913, -14.428], [-2.355, 0.467, -14.294], [-4.759, 1.841, -14.295], [-2.368, 3.236, -14.292], [-1.567, -0.914, -13.08], [-3.975, 0.407, -13.096], [-4.004, -2.251, -13.098], [-1.504, 1.864, -13.095], [-4.778, -0.914, -11.292], [-0.012, 3.562, -10.572], [-1.472, 0.975, -10.569], [-3.283, -1.759, -10.569], [-1.59, -0.915, -10.057], [-3.184, 1.847, -10.064], [-1.591, -0.917, -8.118], [-3.185, 1.844, -8.13], [0.003, 1.844, -7.876], [-3.19, -0.001, -7.475], [-1.586, 2.762, -7.475], [0.003, 0.009, -7.474], [-3.17, 0.012, -5.494], [0.002, -0.018, -5.494], [-1.61, 2.772, -5.494], [0.002, 1.842, -4.911], [-1.593, -0.919, -4.875], [-3.187, 1.842, -4.873], [0.0, 1.841, -2.917], [-1.594, -0.92, -2.917], [-3.188, 1.841, -2.917], [-3.188, 0.0, -2.277], [0.0, 0.0, -2.277], [-1.594, 2.761, -2.277], [-3.188, 0.0, -0.32], [0.0, 0.0, -0.32], [-1.594, 2.761, -0.32], [0.0, 1.841, 0.32], [-1.594, -0.92, 0.32], [-3.188, 1.841, 0.32], [0.0, 1.841, 2.277], [-1.594, -0.92, 2.277], [-3.188, 1.841, 2.277], [-3.188, 0.0, 2.917], [0.0, 0.0, 2.917], [-1.594, 2.761, 2.917], [-3.189, 0.001, 4.88], [-0.001, 0.002, 4.889], [-1.595, 2.763, 4.885], [0.002, 1.846, 5.502], [-1.599, -0.918, 5.504], [-3.187, 1.839, 5.502], [-4.779, -0.909, 7.47], [-1.604, -0.915, 7.474], [-3.186, 1.837, 7.47], [0.0, 0.006, 8.065], [-1.596, 2.764, 8.093], [-3.192, 0.006, 8.113], [0.002, 0.01, 10.008], [-1.598, 2.767, 10.054], [-3.195, 0.01, 10.118], [-3.214, 1.866, 10.684], [-1.57, 4.625, 10.664], [-0.007, 1.818, 10.682], [-1.259, 4.49, 12.576], [-3.237, 2.204, 12.615], [-0.293, 1.627, 12.61], [-1.574, 2.784, 13.271], [-4.774, 2.724, 13.771], [-1.597, 2.744, 15.238], [-4.027, 1.392, 15.258], [-4.01, -1.45, 15.256], [-1.555, -0.009, 15.26], [-2.405, 1.36, 16.514], [-4.782, -0.029, 16.511], [-2.397, 4.129, 16.51], [-4.79, 2.74, 16.619], [-1.602, 2.74, 17.887], [-3.987, 1.345, 18.016], [-1.617, -0.022, 18.017], [-3.986, -1.393, 18.017], [-2.36, 1.423, 19.485], [-4.879, -0.023, 19.486], [-2.365, 4.043, 19.488], [-4.793, 2.738, 19.481], [-1.608, 2.735, 21.016], [-3.988, 1.34, 20.899], [-1.624, -0.024, 20.902], [-3.989, -1.39, 20.91]]}}], "notes_on_the_results": {"notes": ["at electron barriers under 0.29 eV the Fermi level is inside r²SCAN's own conduction band, whose electrons may hold the barrier up", "a negative interface energy may mean that the two crystals gain by reacting, or may come from where a free chemical potential was put in its range. The barrier is that of the arrangements found, and another search could give a different one", "the search could add or remove atoms at the chemical potentials given, as if from a reservoir, and the interface energy includes what that gained; had the two crystals been their only source, with pure elements left over, the same cells would give −0.35 J/m², or less if those elements reacted in turn"]}, "run_times": ["structure search with the learned potential PET-MAD, 8 runs (84 to 208 atoms): 433 to 1,189 s each on 16 vCPUs (AMD EPYC, Intel Xeon).", "r²SCAN relaxation in our DFT code, 2 runs (87 to 208 atoms): 208 to 577 s each on 16 vCPUs (AMD EPYC).", "r²SCAN single point in our DFT code (208 atoms): 1,063 s on 16 vCPUs (AMD EPYC).", "r²SCAN single point in our DFT code (87 atoms): 153 s on 16 vCPUs (AMD EPYC)."]}